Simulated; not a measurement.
{"formula": "Pd4Pt3Cu2", "space_group": "C2/m", "property": "Bader charges", "method": {"name": "r²SCAN, with Bader's analysis of the density", "program": "our DFT code", "known_error": "In our tests on over 100 crystals, our DFT code's and VASP's mean charges of an element differed by 0.01 e in the median, and by about 0.3 e at most, in perchlorates, where our DFT code's match a calculation with all the electrons."}, "notes": ["Sites are numbered by element in the order of the structure's list, and are given only where an element's atoms differ by 0.05 e or more.", "A Bader charge is not an oxidation state: in a salt it's usually smaller, and in an alloy it also counts how the atoms share the space.", "Our own script averages the atoms' charges, and gives any maximum of the density on a bond between two like atoms of a non-metal or metalloid to those atoms.", "Electrons between the atoms, as in an electride, count as an atom's unless the density has a maximum there.", "The values leave out spin–orbit coupling."], "structure": {"cell": {"a": 11.585, "b": 3.888, "c": 6.03, "beta": 108.32}, "sites": [["Pd", "4i", 0.2225, 0, 0.3245], ["Pd", "4i", 0.4459, 0, 0.6745], ["Pt", "2a", 0, 0, 0], ["Pt", "4i", 0.1143, 0, 0.6773], ["Cu", "4i", 0.3307, 0, 0.999]], "relaxed_in": "r²SCAN", "starting_structure": "a calculated one from the Alexandria database"}, "values": {"mean_charges_e": {"Pd": 0.02, "Pt": -0.27, "Cu": 0.37}, "charges_of_unlike_sites_e": {"Pd1": -0.01, "Pd2": 0.05, "Pt1": -0.23, "Pt2": -0.29}, "mean_basin_volumes_Å3": {"Pd": 14.4, "Pt": 16.7, "Cu": 10.6}}, "ground_state": {"method": "r²SCAN", "program": "our DFT code", "energy_above_hull_meV_per_atom": 13, "magnetic_order": "none"}, "run_times": {"this_property": ["Our DFT code, r²SCAN single point with Bader charges (9 atoms, 784 k-points): 20 s on 16 vCPUs (AMD EPYC)."]}}